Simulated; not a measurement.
{"formula": "VO(S2O7)(SO4)", "space_group": "P-1", "property": "band gap and magnetic moments under pressure", "method": {"name": "r²SCAN+rVV10, from cells of slightly less and more volume with the shape and atoms relaxed, at 0 K", "program": "dft", "known_error": "In our tests of r²SCAN on nine mostly stiff crystals without moments, the gap's dE/d ln V was on average 1.0 eV from the measured one and its dE/dP 7 meV per GPa, though a soft crystal's error per GPa can be many times that, and those tests say nothing of a magnet's slopes."}, "notes": ["Its molecules, chains or layers are only weakly bound to one another, so the modulus, and any slope per GPa, is rough.", "The remaining notes are on the crystal's structure and ground state.", "By the formula's charges, its anions' p bands have holes, which r²SCAN+rVV10 tends to spread too far. A real crystal would probably trap those, on single anions or between two, and so have a wider gap.", "r²SCAN+rVV10 can choose the wrong magnetic order, or give one to a crystal that really has none."], "caution": "Some of these results are doubtful; see the notes after them.", "values": {"gap_slope_with_pressure_meV_per_GPa": 5.7, "gap_slope_with_log_volume_eV": -0.09, "least_direct_gap_slope_with_log_volume_eV": 0.03, "log_moment_slope_with_log_volume": 0.06, "hydrostatic_bulk_modulus_GPa": 15.4}, "structure": {"cell": {"a": 5.075, "b": 8.559, "c": 9.418, "alpha": 83.07, "beta": 82.68, "gamma": 87.74}, "sites": [["V", "2i", 0.2384, 0.2739, 0.194], ["S", "2i", 0.1492, 0.2106, 0.7387], ["S", "2i", 0.2258, 0.6936, 0.0361], ["S", "2i", 0.305, 0.7132, 0.6111], ["O", "2i", 0.1091, 0.2058, 0.5924], ["O", "2i", -0.017, 0.244, 0.051], ["O", "2i", 0.0465, 0.6439, 0.6956], ["O", "2i", 0.1687, 0.7737, 0.1797], ["O", "2i", 0.2308, 0.5258, 0.0691], ["O", "2i", 0.2345, 0.1002, 0.2612], ["O", "2i", 0.2779, 0.3447, 0.7747], ["O", "2i", 0.2962, 0.8817, 0.5995], ["O", "2i", 0.2525, 0.0645, 0.8092], ["O", "2i", 0.362, 0.6386, 0.483], ["O", "2i", 0.4839, 0.7595, 0.9755], ["O", "2i", 0.4948, 0.3526, 0.2824]], "relaxed_in": "r²SCAN+rVV10", "starting_structure": "a calculated one from the Alexandria database"}, "ground_state": {"method": "r²SCAN+rVV10", "program": "dft", "energy_above_hull_meV_per_atom": 50, "band_gap_eV": 0.23, "magnetic_order": "ferromagnetic", "kind_of_order_is_decided_in_this_method": false}, "notes_on_the_results": {"notes": ["With 1% less and more volume (steps of 0.01 in ln V), and the shape and atoms relaxed, in the same magnetic order, the pressure changes by +0.16 and −0.14 GPa, which is a bulk modulus of 15.4 GPa. Each 1% of volume changes a by 0.02%, b by 0.52% and c by 0.49%, and the angles too.", "The r²SCAN+rVV10 gap changes by +1 meV when squeezed and by 0 meV when stretched, so dE/d ln V is −0.09 eV and dE/dP is 5.7 meV per GPa.", "The least direct gap changes by 0 meV when squeezed and by +1 meV when stretched, so its dE/d ln V is 0.03 eV and its dE/dP is −2.2 meV per GPa.", "The integral of the spin density's size, which is 0.08 μB per atom, changes by −0.06% when squeezed and by +0.06% when stretched, so d ln m/d ln V is 0.06. The net moment doesn't change.", "A slope of under 1 eV in the volume is within the method's error, so even its sign is unsure.", "The remaining notes are on the crystal's structure and ground state.", "The crystal's relaxation moved far from the starting structure.", "The magnetic order is undecided, since the lowest states are too close to rank with confidence.", "The gap depends on the order: in r²SCAN+rVV10 and on the same k-points, another state, with opposed spins and no net moment, has a gap that is 0.06 eV wider."]}, "run_times": {"this_property": ["r²SCAN+rVV10 relaxation in a fixed cell, 11 runs (32 atoms, 112 k-points, spin-polarised): from 47 s (1 step) to 5.3 min (11 steps) on 16 vCPUs (AMD EPYC), summing to 26 min.", "r²SCAN+rVV10 single point with band energies, 3 runs (32 atoms, 112 k-points, spin-polarised): from 61 s (bands at 219 k-points) to 74 s (bands at 197 k-points) on 16 vCPUs (AMD EPYC), summing to 3.4 min.", "Together these used 7.9 vCPU-hours."]}}